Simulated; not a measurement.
{"formula": "SrGeN2", "space_group": "C2/c", "property": "elastic stiffness", "method": {"name": "r²SCAN, from the stresses under strains of about 1% with the atoms relaxed, at 0 K", "program": "dft", "known_error": "In our tests of r²SCAN on semiconductors and insulators without moments, the bulk modulus was typically 6% from the measured one (167 crystals), and the shear modulus 4%, mostly too high (57)."}, "notes": ["The constants are the independent ones, in Voigt's notation, with x along a and y in the plane of a and b.", "The first three moduli are a polycrystal's, as Hill's means of Reuss's and Voigt's bounds, and they give the sound speeds and the Debye temperature. The hydrostatic bulk modulus is a single crystal's, in the limit of zero pressure. The minimum conductivity is Cahill's estimate of what vibrations alone would carry in the same solid fully disordered, at high temperature, and isn't the crystal's.", "An elastically stable crystal can still have unstable vibrations.", "The remaining notes are on the crystal's structure and ground state.", "The gap in r²SCAN is typically 20 to 30% too narrow, by our tests."], "caution": "The crystal's structure or ground state is in some doubt; see the notes after the results.", "values": {"bulk_modulus_GPa": 124, "shear_modulus_GPa": 73.0, "young_modulus_GPa": 183, "poisson_ratio": 0.25, "elastically_stable": true, "elastic_constants_GPa": {"C11": 203, "C12": 94.4, "C13": 63.9, "C22": 202, "C23": 63.6, "C33": 267, "C44": 58.4, "C55": 58.9, "C66": 114, "C15": -0.5, "C25": 0.1, "C35": -1.0, "C46": -0.2}, "density_g_per_cm3": 5.53, "hydrostatic_bulk_modulus_GPa": 124, "bulk_modulus_bounds_GPa": [124, 124], "shear_modulus_bounds_GPa": [69.6, 76.3], "universal_anisotropy_index": 0.48, "bulk_over_shear_modulus": 1.7, "young_moduli_along_x_y_z_GPa": [154, 153, 240], "linear_compressibilities_along_x_y_z_per_TPa": [2.84, 2.88, 2.38], "longitudinal_sound_speed_km_per_s": 6.32, "transverse_sound_speed_km_per_s": 3.63, "mean_sound_speed_km_per_s": 4.03, "debye_temperature_K": 497, "minimum_lattice_thermal_conductivity_W_per_m_K": 1.3}, "structure": {"cell": {"a": 8.771, "b": 8.771, "c": 11.951, "beta": 100.59}, "sites": [["Sr", "8f", 0.0338, 0.1877, 0.3852], ["Sr", "8f", 0.2149, 0.4383, 0.1084], ["Ge", "8f", 0.1009, 0.1883, 0.6584], ["Ge", "8f", 0.1466, 0.4359, 0.8416], ["N", "4e", 0, 0.4404, 0.25], ["N", "4e", 0, 0.9353, 0.25], ["N", "8f", 0.0458, 0.3121, 0.9361], ["N", "8f", 0.2046, 0.0627, 0.5689], ["N", "8f", 0.2476, 0.3119, 0.7504]], "relaxed_in": "r²SCAN", "starting_structure": "a calculated one from the Alexandria database"}, "ground_state": {"method": "r²SCAN", "program": "dft", "energy_above_hull_meV_per_atom": 0, "magnetic_order": "none"}, "notes_on_the_results": {"notes": ["The remaining notes are on the crystal's structure and ground state.", "Learned potentials relaxed some other structures of this formula and put them higher, and DFT didn't calculate them, so one may still be lower."]}, "run_times": {"this_property": ["r²SCAN relaxation in a fixed cell for the elastic constants, 9 runs (32 atoms, 48 k-points): from 19 s (2 steps) to 87 s (6 steps) on 16 vCPUs, summing to 6.4 min."]}}